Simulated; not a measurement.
{"formula": "Na2Ca3PuO6", "space_group": "C2/m", "property": "magnetic ground state among collinear orders", "method": {"name": "r²SCAN", "program": "dft", "known_error": "On compounds of Ce, Yb and the actinides in our tests, it told rightly whether a magnet has a net moment or is an antiferromagnet in 29 of 41, and gave moments to 30 of 43 that have no magnetic order."}, "notes": ["The moments are spins alone, and a site's is that within a sphere whose radius is about 0.4 of its atom's shortest bond.", "The values with spin–orbit coupling rest on a further run, with no atom moved and the spins started along c. All the others leave it out. A small change in an actinide's spin doesn't show that the coupling matters little.", "A partly filled 5f shell has several states in r²SCAN, and a calculation can end in one that is up to 0.1 eV per atom above the lowest, with another gap and another ranking of the magnetic orders.", "The moments on plutonium are the spins alone, without the orbital moment, which opposes the spin and is usually as large or larger. The real moments on plutonium, and their order, may be quite different, or they may vanish.", "r²SCAN puts the filled 5f levels of plutonium too high and the empty ones too low, so the real gap may be much wider than r²SCAN's, as it was by 1.5 to 2 eV in our tests of three dioxides."], "caution": "Some of these results are doubtful; see the notes after them.", "values": {"magnetic_order": "antiferromagnetic", "kind_of_order_is_decided_in_this_method": false, "net_moment_μB_per_formula_unit": 0.0, "site_moments_μB": {"Pu": [3.57, -3.57]}, "with_spin_orbit": {"sizes_of_spin_moments_μB": {"Pu": 3.39}}, "without_it_on_the_same_k_points": {"sizes_of_spin_moments_μB": {"Pu": 3.57}}, "list_of_orders": [{"order": "the ground state's order (spins opposed in 2/3 of the Pu–Pu pairs at 5.85 Å and all at 5.87 Å)", "energy_meV_per_magnetic_atom": -0.6}, {"order": "spins opposed in all of the Pu–Pu pairs at 5.85 Å and none at 5.87 Å", "energy_meV_per_magnetic_atom": -0.5}, {"order": "spins opposed in 1/3 of the Pu–Pu pairs at 5.85 Å and all at 5.87 Å", "energy_meV_per_magnetic_atom": 0.0}, {"order": "spins opposed in 1/3 of the Pu–Pu pairs at 5.85 Å and none at 5.87 Å", "energy_meV_per_magnetic_atom": 0.0}, {"order": "parallel spins", "energy_meV_per_magnetic_atom": 0}]}, "structure": {"cell": {"a": 5.87, "b": 10.125, "c": 5.851, "beta": 109.44}, "sites": [["Na", "4g", 0, 0.1658, 0], ["Ca", "2c", 0, 0, 0.5], ["Ca", "4h", 0, 0.327, 0.5], ["Pu", "2b", 0, 0.5, 0], ["O", "4i", 0.28, 0, 0.2483], ["O", "8j", 0.2394, 0.346, 0.2553]], "relaxed_in": "r²SCAN", "starting_structure": "a calculated one from the Alexandria database"}, "ground_state": {"method": "r²SCAN", "program": "dft", "energy_above_hull_meV_per_atom": 1}, "notes_on_the_results": {"notes": ["By their coarse meshes of k-points, the list's energies can be several meV off.", "The lowest orders that were compared lie within 1 meV per magnetic atom of each other, so in this method the crystal would order only below about 10 K, if at all, unless other pairs of spins couple more strongly.", "The magnetic order is undecided, since the lowest states are too close to rank with confidence. One of them has a net moment of 4.0 μB per formula unit, and the values are for another. Spins are opposed in 2/3 of the Pu–Pu pairs at 5.85 Å and in all at 5.87 Å. The spins form alternating (1 1 −1) layers, 4.3 Å apart.", "This is the lowest state found from six collinear starts. The list's distances and energies, per Pu, are from rougher runs with fewer k-points, on the structure relaxed from parallel spins. With the full k-points, and relaxed only where that promised a gain, this state lies 0.4 meV per Pu below parallel spins. Relaxing this order promised next to no gain, so its structure is the one to which the parallel start relaxed. The gap depends on the order: in r²SCAN and on the same k-points, another state, with a net moment of 4.0 μB per formula unit, has a gap that is 0.10 eV narrower. In the rougher runs, an opposed order at 0.0 meV per Pu has a gap in r²SCAN that is 0.19 eV wider than parallel spins'. The list leaves out further states, from 0.0 up."]}}